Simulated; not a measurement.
{"material": "amorphous SiO₂/largely crystalline HfO₂ with an oxide layer of 75% Sn and 25% Mo", "family": "dipole layers between amorphous silica and largely crystalline hafnia", "design": {"dopant": "Sn", "codopant": "Mo", "share": 25}, "added_cations_1e14_per_cm2": {"Mo": 1.81, "Sn": 5.44}, "method": "Learned potentials made this structure. NEP89 quenched the two films, and PET-MAD relaxed them, and then, with every mass set to 25 u, melted the middle of the stack at 5000 K, held it at 3200 K for 4.5 ps, cooled it to 1400 K in 9 ps and then to 100 K, and relaxed it. r²SCAN at 500 eV (PAW, Γ point, dipole correction) then relaxed it for up to 12 steps, towards 0.12 eV/Å. Atoms tagged 0 stayed where the potentials put them, and those tagged 2 moved as one body. The undoped stacks' and crystalline oxides' values were calculated beforehand in the DFT code, with the same PAW files. A threshold shift is the vacuum step of a blank, which is the same stack with a layer of HfO₂, less this stack's.", "check_against_measurements": "This method missed its check: for six elements, differences between mean shifts were 0.32 V off, where 0.25 was allowed and predicting no change gives 0.44. That supports a large change's direction, and not its size. The other quantities are unchecked. No measured shift was compared for Mo. No measured shift was compared for Sn.", "limits": "There is no silicon channel, gate metal or fixed charge, and the layer was put at the interface by hand. The potentials have no explicit long-range electrostatics. PET-MAD's energies favour large dipoles more than r²SCAN's do, so it probably exaggerates differences between layers. The slab's free faces can set its gap. The melt's height is fixed by an assumed volume for each oxide, which the added thickness mostly repeats.", "note": "This is one small glass. Its step scatters from glass to glass by 0.6 to 1.2 V, depending on the layer, so only the mean of many is a prediction. A state's shares are as the DFT code divides it among the atoms, and another division would give other shares.", "zero_of_the_shifts": "The blank only adds HfO₂ to HfO₂, which should shift nothing, yet its vacuum step lies 0.26 ± 0.05 V from that of the stack with no layer, for an unknown cause. So the zero of these shifts is unsure by about that much, and those from the blank were mostly more negative than the measured ones. This layer's mean shift is negative from the blank and positive from the stack with no layer, so the calculation doesn't show which way it moves a threshold.", "threshold_shift_of_all_cells_V": {"mean": -0.128, "standard_error": 0.074, "cells": 120, "mean_from_the_stack_with_no_layer": 0.146}, "r2SCAN": {"vacuum_step_hafnia_less_silica_eV": -0.911, "slab_gap_eV": 1.708, "highest_filled_state_shares": {"O": 0.96, "Si": 0.0, "Hf": 0.03, "Mo": 0.0, "Sn": 0.01}, "lowest_empty_state_shares": {"O": 0.4, "Si": 0.0, "Hf": 0.03, "Mo": 0.57, "Sn": 0.0}, "threshold_shift_V": -0.379, "largest_force_left_eV_per_angstrom": 0.057, "dopants": {"Mo": {"effective_coordination_number": 4.49, "oxygen_bond_angstrom": 1.829, "share_of_its_oxygens_on_Si": 0.0, "share_of_its_oxygens_on_Hf": 0.89}, "Sn": {"effective_coordination_number": 4.9, "oxygen_bond_angstrom": 2.024, "share_of_its_oxygens_on_Si": 0.54, "share_of_its_oxygens_on_Hf": 0.5}}, "Si_O_Si_bridges": 40, "oxygens_on_one_Si": 16, "O_O_bonds": 0}, "structure_from_the_learned_potentials": {"cell_angstrom": [10.5, 10.5, 30.0], "elements": "O Si O Si O O O Si Si Si Si O O O O O O O Si O O O O O O O O Si Si O O O Si Si Si Si O O O O O Si O Si Si O O Si O O O Si Si Si O O Si O O O O O O O O O O Si Si O O Si O O O Hf Hf O O O O Hf Hf O O Hf O O O Hf Hf O Hf O O O O O O Hf Hf Hf O Hf Hf O O O O O O O O O Hf Hf Hf O O O O Hf Hf O O O Hf O O Hf O Hf Hf O Hf O O O O Hf O O O O Mo Sn Sn Mo Sn O Sn Sn O O O O O O Sn O O O O O O O O O O O", "tags": "00011100100010000111001100100010110000110000111000011111110011111011111012211122112222122111112111222211121111111112222122222211112121212212222211111111111111111111111111", "positions_angstrom": [[5.39, 8.342, 5.944], [2.246, 3.444, 6.028], [2.34, 6.485, 8.012], [0.361, 0.42, 13.679], [9.16, 5.205, 10.813], [7.178, 1.736, 12.393], [1.194, 2.421, 5.311], [0.856, 8.887, 6.527], [7.922, 4.383, 10.16], [4.861, 2.137, 6.643], [2.404, 6.354, 6.383], [0.125, 1.775, 7.636], [9.794, 9.454, 10.341], [1.341, 10.381, 6.089], [5.27, 7.155, 8.26], [6.27, 3.005, 6.655], [5.158, 4.375, 8.503], [1.485, 5.143, 11.151], [2.897, 4.439, 11.523], [4.047, 8.185, 13.187], [3.773, 2.955, 5.736], [7.704, 4.504, 8.538], [0.873, 1.946, 13.962], [6.352, 6.123, 13.163], [3.962, 6.274, 6.014], [1.108, 8.76, 8.124], [2.133, 8.426, 10.257], [6.443, 4.4, 7.507], [5.823, 9.786, 6.558], [7.312, 9.922, 5.969], [7.447, 0.221, 10.324], [1.628, 7.661, 5.788], [5.648, 5.003, 12.304], [7.174, 1.724, 10.747], [0.986, 2.712, 8.616], [5.941, 8.342, 9.115], [6.418, 5.698, 6.515], [5.719, 9.681, 8.187], [1.11, 10.426, 12.34], [9.224, 0.57, 13.487], [4.353, 1.982, 8.194], [0.433, 1.247, 6.132], [5.031, 0.62, 6.084], [8.786, 10.09, 6.522], [2.249, 2.719, 14.15], [5.109, 8.529, 10.534], [3.38, 3.487, 10.275], [1.553, 7.498, 9.026], [9.752, 8.802, 6.259], [9.444, 0.815, 5.67], [1.853, 4.984, 5.693], [3.504, 7.544, 14.631], [0.163, 5.216, 10.217], [4.959, 9.1, 12.075], [2.584, 3.533, 12.816], [4.13, 5.445, 11.796], [7.984, 1.509, 13.862], [5.706, 2.268, 10.323], [0.121, 3.906, 9.263], [8.699, 10.322, 8.137], [7.543, 8.276, 9.406], [6.577, 4.771, 10.958], [2.266, 3.513, 15.583], [0.269, 6.632, 9.461], [1.437, 1.554, 9.749], [2.088, 3.343, 7.627], [2.346, 6.452, 14.613], [8.418, 9.656, 9.573], [4.638, 3.069, 9.356], [8.284, 2.789, 10.326], [8.307, 2.675, 14.919], [5.295, 6.881, 6.658], [6.404, 2.304, 19.319], [7.816, 0.566, 24.685], [7.487, 9.316, 22.872], [4.432, 5.907, 20.68], [7.403, 0.436, 19.289], [8.452, 8.896, 19.616], [10.256, 0.571, 24.634], [4.959, 9.322, 22.676], [3.16, 8.753, 15.685], [2.147, 4.047, 19.221], [1.125, 4.066, 23.161], [2.564, 4.064, 24.687], [5.006, 7.57, 24.634], [8.961, 5.816, 24.261], [3.394, 5.158, 17.291], [7.815, 4.066, 24.689], [2.238, 2.316, 22.873], [10.205, 9.408, 20.48], [7.016, 2.296, 16.464], [1.657, 7.418, 17.401], [9.002, 7.11, 16.165], [3.67, 8.924, 18.646], [2.565, 0.565, 24.687], [5.406, 3.579, 13.076], [8.046, 1.054, 17.553], [0.953, 3.666, 20.94], [7.488, 2.317, 22.874], [3.71, 5.815, 24.262], [3.711, 9.314, 24.261], [6.375, 4.067, 23.162], [5.886, 9.038, 15.757], [7.042, 7.527, 19.114], [1.251, 9.362, 16.72], [2.237, 9.316, 22.872], [6.543, 1.071, 14.603], [3.559, 7.782, 20.918], [9.053, 0.79, 20.426], [2.739, 0.481, 16.88], [5.373, 3.632, 16.284], [6.256, 4.252, 20.943], [10.297, 5.79, 15.699], [3.556, 2.705, 18.647], [4.719, 2.255, 20.496], [1.124, 0.566, 23.162], [8.961, 2.316, 24.262], [10.256, 4.071, 24.631], [10.21, 2.323, 22.677], [0.891, 9.481, 18.876], [7.816, 7.566, 24.686], [1.125, 7.566, 23.159], [8.961, 9.316, 24.261], [2.565, 7.564, 24.685], [10.209, 9.325, 22.675], [10.209, 5.825, 22.676], [4.687, 9.433, 20.516], [8.874, 3.318, 20.245], [0.624, 2.142, 18.924], [2.118, 7.812, 19.356], [2.238, 5.814, 22.872], [4.544, 9.758, 16.954], [6.375, 7.566, 23.161], [0.918, 0.628, 21.066], [6.374, 0.565, 23.16], [6.104, 7.559, 20.898], [7.488, 5.815, 22.875], [10.256, 7.571, 24.632], [5.532, 5.904, 18.925], [3.71, 2.315, 24.263], [4.96, 2.322, 22.678], [5.005, 4.07, 24.634], [5.006, 0.567, 24.633], [4.959, 5.824, 22.677], [7.519, 4.181, 19.557], [6.447, 7.818, 14.251], [5.295, 5.556, 16.894], [10.479, 2.124, 20.495], [3.646, 2.336, 16.682], [8.151, 5.851, 19.657], [1.642, 5.594, 16.337], [5.147, 1.633, 13.216], [9.856, 8.687, 16.822], [6.185, 0.426, 21.021], [0.788, 7.798, 20.931], [2.615, 5.903, 19.703], [7.117, 6.737, 17.123], [4.863, 6.726, 15.246], [1.113, 10.184, 10.422], [3.711, 3.984, 20.824], [7.549, 3.973, 17.775], [0.89, 4.588, 17.898], [6.056, 9.418, 18.755], [3.664, 0.604, 20.528], [3.579, 1.753, 14.466], [5.294, 1.149, 16.922], [8.346, 7.654, 14.476], [6.413, 9.103, 12.756], [4.44, 0.171, 12.076], [0.715, 10.001, 14.924]]}, "structure_after_r2SCAN": {"cell_angstrom": [10.5, 10.5, 30.0], "elements": "O Si O Si O O O Si Si Si Si O O O O O O O Si O O O O O O O O Si Si O O O Si Si Si Si O O O O O Si O Si Si O O Si O O O Si Si Si O O Si O O O O O O O O O O Si Si O O Si O O O Hf Hf O O O O Hf Hf O O Hf O O O Hf Hf O Hf O O O O O O Hf Hf Hf O Hf Hf O O O O O O O O O Hf Hf Hf O O O O Hf Hf O O O Hf O O Hf O Hf Hf O Hf O O O O Hf O O O O Mo Sn Sn Mo Sn O Sn Sn O O O O O O Sn O O O O O O O O O O O", "tags": "00011100100010000111001100100010110000110000111000011111110011111011111012211122112222122111112111222211121111111112222122222211112121212212222211111111111111111111111111", "positions_angstrom": [[5.39, 8.342, 5.944], [2.246, 3.444, 6.028], [2.34, 6.485, 8.012], [0.466, 0.353, 13.638], [9.182, 5.178, 10.825], [7.299, 1.752, 12.335], [1.194, 2.421, 5.311], [0.856, 8.887, 6.527], [7.964, 4.353, 10.142], [4.861, 2.137, 6.643], [2.404, 6.354, 6.383], [0.125, 1.775, 7.636], [9.812, 9.46, 10.335], [1.341, 10.381, 6.089], [5.27, 7.155, 8.26], [6.27, 3.005, 6.655], [5.158, 4.375, 8.503], [1.528, 5.124, 11.141], [2.935, 4.412, 11.527], [4.193, 8.101, 13.116], [3.773, 2.955, 5.736], [7.704, 4.504, 8.538], [0.977, 1.863, 13.984], [6.47, 6.02, 13.134], [3.962, 6.274, 6.014], [1.108, 8.76, 8.124], [2.158, 8.424, 10.238], [6.443, 4.4, 7.507], [5.823, 9.786, 6.558], [7.312, 9.922, 5.969], [7.448, 0.192, 10.308], [1.628, 7.661, 5.788], [5.704, 4.935, 12.282], [7.224, 1.709, 10.692], [0.986, 2.712, 8.616], [5.941, 8.342, 9.115], [6.418, 5.698, 6.515], [5.719, 9.681, 8.187], [1.238, 10.411, 12.294], [9.339, 0.495, 13.405], [4.353, 1.982, 8.194], [0.433, 1.247, 6.132], [5.031, 0.62, 6.084], [8.786, 10.09, 6.522], [2.353, 2.643, 14.128], [5.118, 8.494, 10.514], [3.408, 3.458, 10.28], [1.553, 7.498, 9.026], [9.752, 8.802, 6.259], [9.444, 0.815, 5.67], [1.853, 4.984, 5.693], [3.697, 7.455, 14.558], [0.188, 5.208, 10.23], [5.082, 9.043, 12.056], [2.607, 3.493, 12.804], [4.184, 5.399, 11.805], [8.123, 1.464, 13.778], [5.744, 2.246, 10.297], [0.121, 3.906, 9.263], [8.699, 10.322, 8.137], [7.548, 8.262, 9.387], [6.608, 4.701, 10.931], [2.427, 3.408, 15.569], [0.278, 6.627, 9.475], [1.451, 1.546, 9.731], [2.088, 3.343, 7.627], [2.543, 6.364, 14.538], [8.43, 9.635, 9.566], [4.663, 3.058, 9.356], [8.336, 2.756, 10.24], [8.479, 2.63, 14.817], [5.295, 6.881, 6.658], [6.831, 2.26, 19.045], [8.278, 0.532, 24.495], [7.95, 9.282, 22.682], [4.808, 5.897, 20.536], [7.817, 0.324, 19.103], [8.807, 8.846, 19.48], [10.718, 0.537, 24.444], [5.421, 9.288, 22.486], [3.373, 8.696, 15.574], [2.541, 4.04, 19.038], [1.587, 4.032, 22.97], [3.027, 4.031, 24.497], [5.468, 7.536, 24.444], [9.423, 5.782, 24.07], [3.623, 5.029, 17.19], [8.278, 4.032, 24.499], [2.7, 2.282, 22.683], [10.565, 9.363, 20.329], [7.275, 2.227, 16.424], [1.984, 7.316, 17.279], [9.232, 6.88, 15.933], [4.028, 8.848, 18.511], [3.028, 0.531, 24.497], [5.443, 3.516, 13.039], [8.374, 0.889, 17.327], [1.393, 3.614, 20.765], [7.95, 2.283, 22.683], [4.172, 5.781, 24.072], [4.173, 9.28, 24.07], [6.837, 4.033, 22.972], [6.152, 8.967, 15.621], [7.402, 7.467, 18.891], [1.472, 9.231, 16.598], [2.7, 9.282, 22.682], [6.702, 1.006, 14.528], [3.938, 7.763, 20.788], [9.493, 0.764, 20.183], [2.994, 0.385, 16.768], [5.604, 3.546, 16.172], [6.73, 4.151, 20.736], [10.533, 5.552, 15.494], [3.926, 2.639, 18.51], [5.162, 2.228, 20.292], [1.586, 0.532, 22.971], [9.424, 2.282, 24.072], [10.718, 4.037, 24.441], [10.672, 2.289, 22.486], [1.195, 9.405, 18.696], [8.278, 7.532, 24.496], [1.587, 7.532, 22.969], [9.423, 9.282, 24.071], [3.027, 7.53, 24.495], [10.671, 9.291, 22.485], [10.671, 5.791, 22.485], [5.093, 9.384, 20.351], [9.352, 3.27, 19.992], [1.099, 2.105, 18.74], [2.476, 7.749, 19.216], [2.7, 5.781, 22.682], [4.805, 9.679, 16.817], [6.837, 7.532, 22.971], [1.359, 0.565, 20.872], [6.836, 0.531, 22.97], [6.506, 7.497, 20.695], [7.95, 5.781, 22.684], [10.718, 7.537, 24.441], [5.813, 5.921, 18.739], [4.172, 2.281, 24.072], [5.422, 2.288, 22.488], [5.468, 4.036, 24.443], [5.468, 0.534, 24.443], [5.421, 5.791, 22.487], [7.968, 4.102, 19.338], [6.687, 7.731, 14.154], [5.511, 5.463, 16.767], [10.944, 2.064, 20.311], [3.886, 2.224, 16.57], [8.519, 5.804, 19.399], [1.84, 5.486, 16.248], [5.292, 1.574, 13.186], [10.118, 8.374, 16.712], [6.621, 0.411, 20.819], [1.173, 7.768, 20.771], [2.99, 5.873, 19.6], [7.361, 6.621, 16.902], [5.053, 6.673, 15.192], [1.136, 10.175, 10.388], [4.152, 3.954, 20.637], [7.937, 3.932, 17.542], [1.114, 4.619, 17.894], [6.422, 9.344, 18.575], [4.109, 0.57, 20.357], [3.705, 1.687, 14.396], [5.547, 1.065, 16.826], [8.601, 7.532, 14.261], [6.573, 8.997, 12.653], [4.587, 0.113, 12.077], [0.821, 9.9, 14.853]]}, "run_times": ["melt and quench of 2 cells with the learned potential PET-MAD, 64 runs (170 atoms): 3,435 to 5,877 s each on 4 vCPUs (AMD EPYC, Intel Xeon).", "r²SCAN relaxation, 128 runs (170 atoms): 149 to 1,060 s each on 16 vCPUs (AMD EPYC, Intel Xeon).", "HSE06 single point, 3 runs (170 atoms): 478 to 799 s each on 16 vCPUs (AMD EPYC, Intel Xeon)."]}